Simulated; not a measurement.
{"property": "hyperfine couplings of a paramagnetic defect, as ESR and ENDOR would see them", "host": "monoclinic ZrO₂", "formula": "ZrO2", "defect": "Al on a site of Zr next to Hf on a site of Zr", "symbol": "Al_Zr–Hf_Zr", "charge": 0, "spin_S": "1/2", "method": "Every coupling is calculated by DFT, and not measured, in the plane-wave PAW program VASP 6.6.1 (a patched build), with the tensors as in Szász, Hornos, Marsman and Gali (Phys. Rev. B 88, 075202). Each is under its method's name: the screened hybrid HSE06; DD-PBE0, an unscreened hybrid with a share of 1/ε∞ = 0.206 of exact exchange (with ε∞ from r²SCAN in our DFT code); the meta-GGA r²SCAN; or the GGA PBEsol. With less exact exchange a trapped carrier tends to spread further. The cell has 144 sites, on r²SCAN's lattice from our DFT code, with the Γ point alone, a cutoff of 400 eV and the PAW files Al_GW, Hf_sv, O and Zr_sv_GW. The starting structure and the spin came from an earlier search over sites, shapes and spins, in r²SCAN and HSE06 in our DFT code. HSE06 relaxed it at that spin, aiming at forces under 0.05 eV/Å. Each method was then made self-consistent at that one structure and spin, from HSE06's orbitals. The contact term includes VASP's perturbative term for the core's polarisation at O, which VASP finds with a GGA's potential in every method. It leaves out the frozen core's polarisation at Al, Hf and Zr. No quadrupole coupling is given for Hf, as the field gradient there depends too much on the PAW file or on spin–orbit coupling. The calculation is scalar-relativistic, with no spin–orbit coupling, and so has no g shift and no orbital term. It has no vibrations either. Nuclear spins, moments and abundances are from EasySpin's table, after Stone (IAEA INDC(NDS)-0658 and 0650).", "lab_check": "For nuclei other than transition-metal guests' own, the method passed its check against 73 measured couplings of 45 centres: HSE06's median error in a coupling's size was 7%, with 65 within 30%. DD-PBE0's was 7%, r²SCAN's 10% and PBEsol's 19%. HSE06's median error in 16 measured quadrupole couplings' sizes was 8%, and 58 of 71 centres had the point group of their source's model. Signs weren't checked, and many of the measured values were read from abstracts or from others' tables. Another 8 measured centres have no finished calculation.", "known_error": "In tests in HSE06 on a few centres, the largest coupling of the atom with the most spin changed by up to 7% in a cell twice as large (5 centres, in SiC, AlN, Si₃N₄ and HfO₂), by up to 3% with a higher cutoff and finer grids (9 centres), and by under 1% when relaxed further (10). In the first two of those tests, weaker couplings changed by up to 11% and 6%. All of those were at the Γ point. For five more centres in smaller cells of InGaZnO₄, In₂O₃ and ZnO, three of them at a mean-value point, the higher cutoff and finer grids changed none by over 4%. In narrower gaps the spin reaches further, and the errors are larger: for Se⁺ in Si, in PBEsol, 512 sites on a mesh changed the nearest Si's coupling by about 20%, and a weaker one by over a factor of two. Each PAW file was tested on a few small radicals or free ions, against all-electron X2C in PySCF in the same functional, with the coupling's operator by our own code. Each isotope below has VASP's error in a for the worst test with s-like spin, and for the worst with pure p or d spin, whose a comes from polarisation alone, where there was such a test. Those errors are percentages of the all-electron HSE06 value, and a positive one lies on the side away from zero. With p or d spin, much of r²SCAN's and PBEsol's difference from HSE06 in a is this error in the core's treatment, so b and the atoms' spins compare the functionals more fairly. The field gradients weren't tested in that way. Quadrupole couplings of B, Zn, Ga, Ge and In may be somewhat off. Searching 61 defects again, with three times the random moves, found a lower state at 7 of their 183 stable charges (4%).", "definitions": "Couplings are for H = S·A·I, with the state's whole spin S, and include the sign of the isotope's magnetic moment. The isotropic part a is the contact term. The axial part b is half of the dipolar principal value of largest size, so an axial tensor has a + 2b along its axis and a − b across it. At g = 2, 28.0 MHz splits a line by 1 mT. Vzz is the electric field gradient's principal value of largest size, and η is |Vxx − Vyy|/|Vzz|. In the methods other than HSE06, b and Vzz are from the principal values whose axes lie nearest to HSE06's. An atom's spin is the net spin, in electrons, of all the space that is nearer to it than to any other atom, so a vacancy's is shared among its neighbours. The parts by angular momentum are those within its PAW sphere, which misses much of a diffuse orbital and can take in some of a neighbour's. Places are in Å from the defect's middle. They and the axes are in the Cartesian frame of the primitive cell below. A small v is a vacancy.", "notes": ["The search met a lower state, at this charge or another, in which the host had rearranged further or another defect had formed. That state wasn't taken as a start.", "The quadrupole coupling of Al may be somewhat too small, through its PAW file.", "A small a of Zr is rough, and wasn't used in finding the point group. The couplings were calculated with VASP's fine grid doubled. "], "structure_in_HSE06": {"in_words": "One Al lies 0.40 Å from a 7-fold site of Zr, with 6 O at 1.85 to 2.11 Å. One Hf lies on a 7-fold site of Zr, with 7 O at 2.04 to 2.27 Å. Those two atoms are 3.69 Å apart.", "atoms_as_element_x_y_z_spin": ["Al -0.22 -1.40 1.18 -0.01", "Hf 0.22 1.40 -1.18 0.00", "O -1.86 -0.53 1.15 0.03", "O 0.83 -0.10 0.22 0.00", "O -0.96 -2.27 -0.39 0.02", "O 1.25 -2.66 0.63 0.01", "O 0.48 -0.37 2.75 0.00", "O -0.97 2.86 -0.41 0.00", "O -1.49 0.29 -1.48 0.00", "O -1.28 -2.94 2.16 0.89", "O -0.55 2.08 -3.05 0.00", "O 1.78 2.52 -2.13 0.00", "O 1.36 2.42 0.49 0.00", "O 1.33 -0.16 -2.39 0.00", "O 1.06 -2.92 3.35 0.01"]}, "spin_on_all_atoms_by_element": {"HSE06": {"Al": -0.01, "Hf": 0.0, "O": 1.03, "Zr": -0.03}, "DD-PBE0": {"Al": -0.01, "Hf": 0.0, "O": 1.03, "Zr": -0.03}, "r²SCAN": {"Al": -0.01, "Hf": 0.0, "O": 1.04, "Zr": -0.03}, "PBEsol": {"Al": -0.01, "Hf": 0.0, "O": 1.04, "Zr": -0.03}}, "isotopes": {"²⁷Al": {"I": "5/2", "γ/2π_MHz/T": 11.103, "Q_barn": 0.1466, "natural_abundance_percent": 100.0, "tests_on_radicals": {"with s-like spin": {"all_electron_a_in_HSE06_MHz": 640, "VASP's_error_percent": {"HSE06": -1, "r²SCAN": -5, "PBEsol": 0}}, "with pure p spin": {"all_electron_a_in_HSE06_MHz": -118, "VASP's_error_percent": {"HSE06": 4, "r²SCAN": 11, "PBEsol": -4}}, "VASP's_error_in_b_in_HSE06_percent": 0}}, "¹⁷⁷Hf": {"I": "7/2", "γ/2π_MHz/T": 1.728, "Q_barn": 3.37, "natural_abundance_percent": 18.6, "tests_on_radicals": {"with pure d spin": "none", "with s-like spin": {"all_electron_a_in_HSE06_MHz": 511, "VASP's_error_percent": {"HSE06": 10, "r²SCAN": 10, "PBEsol": 12}}, "VASP's_error_in_b_in_HSE06_percent": -7}}, "¹⁷O": {"I": "5/2", "γ/2π_MHz/T": -5.774, "Q_barn": -0.0256, "natural_abundance_percent": 0.038, "tests_on_radicals": {"with s-like spin": {"all_electron_a_in_HSE06_MHz": -275, "VASP's_error_percent": {"HSE06": 3, "r²SCAN": 15, "PBEsol": 6}}, "with pure p spin": {"all_electron_a_in_HSE06_MHz": -58.8, "VASP's_error_percent": {"HSE06": 5, "r²SCAN": 69, "PBEsol": 19}}, "VASP's_error_in_b_in_HSE06_percent": 2}}, "⁹¹Zr": {"I": "5/2", "γ/2π_MHz/T": -3.975, "Q_barn": -0.176, "natural_abundance_percent": 11.22, "tests_on_radicals": {"with pure d spin": {"all_electron_a_in_HSE06_MHz": 241, "VASP's_error_percent": {"HSE06": 16, "r²SCAN": 58}}, "with s-like spin": {"all_electron_a_in_HSE06_MHz": -255, "VASP's_error_percent": {"HSE06": -12, "r²SCAN": -9, "PBEsol": -10}}, "VASP's_error_in_b_in_HSE06_percent": 0}}}, "about_the_shells": "No symmetry was imposed on the runs. The approximate point group has those of the crystal's operations that keep the nearby atoms within 0.07 Å (0.2 Å in a flexible network, if its bonds match), and the main spins and their couplings within 15%, in HSE06 or on a mesh if one was run. Spins and tensors are averaged over it, since the supercell and its k-point often have less symmetry than the defect. Where they split like nuclei by more than that, the group found is too low. A shell is the nuclei of one element that lie about as far from the defect's middle and whose principal values match within about 5% of the largest, by symmetry or by chance. Its values are their mean, and its place, neighbours and axis are those of one of them. Only the defect's own atoms, those with the most spin and the most strongly coupled are given, and none that lies nearly as close to the defect's image in the next cell. The values are for one frozen structure, whose spin can be gathered on fewer atoms than ESR finds. A real centre that hops or tunnels between like distortions shows their average, and one on another of the host's sites may differ.", "approximate_point_group": "C1", "shells": [{"nucleus": "²⁷Al", "count": 1, "role": "the defect's own", "place_Å": "-0.22 -1.40 1.18", "from_the_nearest_atom_with_the_most_spin_Å": 2.11, "neighbours": "6 O at 1.85 to 2.11 Å", "spin_on_each_atom": {"HSE06": -0.007, "DD-PBE0": -0.007, "r²SCAN": -0.008, "PBEsol": -0.007}, "spin_in_its_sphere_in_HSE06": {"s": -0.002, "p": -0.003, "d": -0.001}, "isotropic_a_MHz": {"HSE06": -14.9, "DD-PBE0": -14.9, "r²SCAN": -15.4, "PBEsol": -15.6}, "axial_b_MHz": {"HSE06": 0.86, "DD-PBE0": 0.84, "r²SCAN": 0.69, "PBEsol": 0.51}, "principal_values_in_HSE06_MHz": [-15.8, -15.7, -13.2], "axis_of_b_in_HSE06": "0.59 0.72 -0.37", "quadrupole_coupling_eQVzz/h_MHz": {"HSE06": 6.54, "DD-PBE0": 6.44, "r²SCAN": 5.92, "PBEsol": 5.47}, "η_in_HSE06": 0.61}, {"nucleus": "¹⁷⁷Hf", "count": 1, "role": "the defect's own", "place_Å": "0.22 1.40 -1.18", "from_the_nearest_atom_with_the_most_spin_Å": 5.68, "neighbours": "7 O at 2.04 to 2.27 Å", "spin_on_each_atom": {"HSE06": 0.0, "DD-PBE0": 0.0, "r²SCAN": 0.0, "PBEsol": 0.0}, "isotropic_a_MHz": {"HSE06": -0.04, "DD-PBE0": -0.05, "r²SCAN": -0.14, "PBEsol": -0.48}, "axial_b_MHz": {"HSE06": 0.01, "DD-PBE0": 0.01, "r²SCAN": 0.02, "PBEsol": 0.0}, "principal_values_in_HSE06_MHz": [-0.06, -0.04, -0.01]}, {"nucleus": "¹⁷O", "count": 1, "role": "the one with the most spin in HSE06", "place_Å": "-1.28 -2.94 2.16", "neighbours": "1 Al at 2.11 Å and 2 Zr at 2.32 to 2.33 Å", "spin_on_each_atom": {"HSE06": 0.894, "DD-PBE0": 0.874, "r²SCAN": 0.814, "PBEsol": 0.645}, "spin_in_its_sphere_in_HSE06": {"s": 0.013, "p": 0.703}, "isotropic_a_MHz": {"HSE06": -49.1, "DD-PBE0": -45.5, "r²SCAN": -97.1, "PBEsol": -25.4}, "core's_part_of_a_in_HSE06_MHz": 111, "axial_b_MHz": {"HSE06": -130, "DD-PBE0": -127, "r²SCAN": -120, "PBEsol": -92.8}, "principal_values_in_HSE06_MHz": [-308, 80.9, 79.9], "axis_of_b_in_HSE06": "-0.55 0.67 0.50", "quadrupole_coupling_eQVzz/h_MHz": {"HSE06": -14.7, "DD-PBE0": -14.4, "r²SCAN": -13.3, "PBEsol": -9.54}, "η_in_HSE06": 0.26}, {"nucleus": "¹⁷O", "count": 1, "place_Å": "-1.82 -2.34 4.81", "from_the_nearest_atom_with_the_most_spin_Å": 2.76, "neighbours": "3 Zr at 2.05 to 2.20 Å", "spin_on_each_atom": {"HSE06": 0.037, "DD-PBE0": 0.041, "r²SCAN": 0.051, "PBEsol": 0.067}, "spin_in_its_sphere_in_HSE06": {"s": 0.001, "p": 0.034}, "isotropic_a_MHz": {"HSE06": -8.38, "DD-PBE0": -8.11, "r²SCAN": -11.0, "PBEsol": -6.27}, "core's_part_of_a_in_HSE06_MHz": 5.52, "axial_b_MHz": {"HSE06": -6.7, "DD-PBE0": -7.29, "r²SCAN": -8.85, "PBEsol": -10.6}, "principal_values_in_HSE06_MHz": [-21.8, -1.84, -1.52], "axis_of_b_in_HSE06": "-0.21 -0.12 0.97", "quadrupole_coupling_eQVzz/h_MHz": {"HSE06": 1.07, "DD-PBE0": 1.05, "r²SCAN": 1.0, "PBEsol": 0.98}, "η_in_HSE06": 0.93}, {"nucleus": "¹⁷O", "count": 1, "place_Å": "-1.86 -0.53 1.15", "from_the_nearest_atom_with_the_most_spin_Å": 2.68, "neighbours": "1 Al at 1.85 Å and 2 Zr at 2.04 to 2.16 Å", "spin_on_each_atom": {"HSE06": 0.028, "DD-PBE0": 0.033, "r²SCAN": 0.047, "PBEsol": 0.075}, "spin_in_its_sphere_in_HSE06": {"s": 0.001, "p": 0.026}, "isotropic_a_MHz": {"HSE06": -5.91, "DD-PBE0": -5.96, "r²SCAN": -8.9, "PBEsol": -5.85}, "core's_part_of_a_in_HSE06_MHz": 4.17, "axial_b_MHz": {"HSE06": -5.26, "DD-PBE0": -6.02, "r²SCAN": -8.14, "PBEsol": -11.8}, "principal_values_in_HSE06_MHz": [-16.4, -0.69, -0.62], "axis_of_b_in_HSE06": "0.06 0.82 -0.56", "quadrupole_coupling_eQVzz/h_MHz": {"HSE06": -1.04, "DD-PBE0": -0.98, "r²SCAN": -0.78, "PBEsol": -0.82}, "η_in_HSE06": 0.4}, {"nucleus": "¹⁷O", "count": 1, "place_Å": "-1.88 -5.67 1.15", "from_the_nearest_atom_with_the_most_spin_Å": 2.97, "neighbours": "3 Zr at 2.03 to 2.18 Å", "spin_on_each_atom": {"HSE06": 0.019, "DD-PBE0": 0.021, "r²SCAN": 0.026, "PBEsol": 0.035}, "spin_in_its_sphere_in_HSE06": {"s": 0.001, "p": 0.018}, "isotropic_a_MHz": {"HSE06": -3.28, "DD-PBE0": -3.13, "r²SCAN": -4.67, "PBEsol": -2.3}, "core's_part_of_a_in_HSE06_MHz": 2.87, "axial_b_MHz": {"HSE06": -3.57, "DD-PBE0": -3.86, "r²SCAN": -4.7, "PBEsol": -5.66}, "principal_values_in_HSE06_MHz": [-10.4, 0.42, 0.16], "axis_of_b_in_HSE06": "0.46 0.89 0.02", "quadrupole_coupling_eQVzz/h_MHz": {"HSE06": -0.92, "DD-PBE0": -0.93, "r²SCAN": -0.98, "PBEsol": -0.94}, "η_in_HSE06": 0.6}, {"nucleus": "⁹¹Zr", "count": 1, "place_Å": "-3.17 -4.29 1.89", "from_the_nearest_atom_with_the_most_spin_Å": 2.33, "neighbours": "7 O at 2.03 to 2.33 Å", "spin_on_each_atom": {"HSE06": -0.01, "DD-PBE0": -0.01, "r²SCAN": -0.011, "PBEsol": -0.01}, "spin_in_its_sphere_in_HSE06": {"s": -0.002, "p": -0.001, "d": -0.007}, "isotropic_a_MHz": {"HSE06": 9.07, "DD-PBE0": 8.58, "r²SCAN": 8.79, "PBEsol": 7.38}, "axial_b_MHz": {"HSE06": 0.63, "DD-PBE0": 0.6, "r²SCAN": 0.66, "PBEsol": 0.45}, "principal_values_in_HSE06_MHz": [10.3, 8.65, 8.23], "axis_of_b_in_HSE06": "0.81 0.58 -0.11", "quadrupole_coupling_eQVzz/h_MHz": {"HSE06": -35.6, "DD-PBE0": -35.0, "r²SCAN": -33.0, "PBEsol": -28.6}, "η_in_HSE06": 0.84}, {"nucleus": "⁹¹Zr", "count": 1, "place_Å": "-0.57 -3.84 4.18", "from_the_nearest_atom_with_the_most_spin_Å": 2.32, "neighbours": "7 O at 2.05 to 2.32 Å", "spin_on_each_atom": {"HSE06": -0.011, "DD-PBE0": -0.011, "r²SCAN": -0.012, "PBEsol": -0.011}, "spin_in_its_sphere_in_HSE06": {"s": -0.002, "p": -0.001, "d": -0.008}, "isotropic_a_MHz": {"HSE06": 8.53, "DD-PBE0": 8.06, "r²SCAN": 8.46, "PBEsol": 7.26}, "axial_b_MHz": {"HSE06": 0.56, "DD-PBE0": 0.54, "r²SCAN": 0.59, "PBEsol": 0.42}, "principal_values_in_HSE06_MHz": [9.66, 8.21, 7.71], "axis_of_b_in_HSE06": "0.31 -0.56 0.77", "quadrupole_coupling_eQVzz/h_MHz": {"HSE06": -38.5, "DD-PBE0": -38.1, "r²SCAN": -36.7, "PBEsol": -34.5}, "η_in_HSE06": 0.46}], "agreement_between_methods": {"about": "Each is against HSE06. The overlap is 1 − Σ|s − s′|/Σ(|s| + |s′|) over all atoms, and is 1 where their spins are the same. The counts and the mean are over the shells above that have a principal value of 5 MHz or more in HSE06, and the mean is of the changes' sizes, in the principal value whose axis lies nearest to that of HSE06's largest. DD-PBE0 has nearly HSE06's share of exact exchange in this host, so their agreement is little test.", "DD-PBE0": {"overlap_of_the_atoms'_spins": 0.98, "shells_with_the_same_sign_of_a": "7 of 7", "same_strongest_shell": true, "mean_change_in_the_largest_principal_value_percent": 4}, "r²SCAN": {"overlap_of_the_atoms'_spins": 0.92, "shells_with_the_same_sign_of_a": "7 of 7", "same_strongest_shell": true, "mean_change_in_the_largest_principal_value_percent": 19}, "PBEsol": {"overlap_of_the_atoms'_spins": 0.76, "shells_with_the_same_sign_of_a": "7 of 7", "same_strongest_shell": true, "mean_change_in_the_largest_principal_value_percent": 29}}, "host_crystal": {"space_group": "P2_1/c", "primitive_cell_Å": ["5.1534 0.0000 -0.0098", "0.0000 5.2249 0.0000", "-0.8617 0.0000 5.2606"], "supercell_matrix": [[-1, -2, -1], [1, -2, 1], [-2, 1, 1]], "nearest_image_Å": 12.5}, "run_times": ["a rough start in PBEsol or PBEsol+U, an HSE06 relaxation, and the couplings in HSE06 and then in the three other methods, in VASP (144 atoms): 10,118 s on 16 vCPUs (Intel Xeon)."]}